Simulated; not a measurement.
{"material": "amorphous Ti₀.₈Y₀.₂O₁.₉ on monolayer WSe₂", "family": "amorphous insulators on monolayer channels", "design": {"channel": "WSe2", "host": "Ti", "guest": "Y", "share": 0.2, "nitrogen": 0}, "what": "band alignment of amorphous Ti₀.₈Y₀.₂O₁.₉ and monolayer WSe₂, as the mean of 15 stacks", "method": "A stack is periodic, with one perfect trigonal prismatic sheet of 12 formula units between the two faces of a film of the insulator. The film was melted and quenched alone by the learned potential PET-MAD, with every mass set to 25 u, and four hydrogens on each face, which extra anions balance (two H₂O in an oxide). Restraints kept it within 21 Å, the anions apart, and each hydrogen on an anion near its face. That potential, with D3's dispersion, laid the sheet on the film and set the stack's height. Then r²SCAN+rVV10 relaxed its atoms for up to about eight steps at Γ, and r²SCAN at one other k-point lined up the sheet and the film's middle by the potentials at their atoms. The insulator's edges are medians over 6 cells of the glass alone, which PET-MAD quenched and r²SCAN relaxed. They are from PBE0 with 1/ε∞ of exact exchange, in one snapshot of PET-MAD's zero-point and 300 K vibrations. The sheet is cut from the 2H crystal, as r²SCAN+rVV10 relaxes that. Its edges are the free sheet's in HSE06, each moved as spin–orbit coupling moves r²SCAN's. The code is our DFT code, but for the crystal, the spin–orbit shifts and the glass's ε∞, which are VASP's. VASP is version 6.6.1, in our patched build r9 for the channel, and our patched build r10 for the permittivity. Stacks and cells of the glass are tested by their structures, with limits of our own, and those that fail are left out of the means. A stack fails if its film flew apart in the melt, if its film is polarised, if it holds a molecule of N₂, or if it partly crystallised. A cell of the glass fails for either of the last two reasons, and also counts as partly crystallised if neighbouring cations' bond-order vectors q₆ overlap by over 0.5 on average. One with a bond between two anions is also run in r²SCAN on 2×2×2 k-points, and fails unless it has a gap of at least 0.5 eV there. Any that fail several tests are counted under only one. The method's own check against measurements was made without these tests. A film counts as polarised if its ions' formal charges, such as −2 for O, add up to a dipole of over 15 e Å, or if its potential varies by over 1 eV with depth. That potential is r²SCAN's at the atoms, less the bulk glass's, averaged over each of six layers 3 Å deep, and without the part that the two surfaces share in the median of this design's films. In 5 of the 6 cells of the glass that count, the conduction edge passes over a different number of empty levels in the snapshot than at rest, so its shift with the vibrations is partly a change of level. PET-MAD gives forces in two ways, as the gradient of its energy and by a quicker direct prediction, which needn't agree with it. The glass alone was quenched with the gradient. The stacks, and the glasses in the method's own check against measurements, were quenched with the direct forces. The optical permittivity is from r²SCAN in VASP.", "check_against_measurements": {"summary": "This method failed its check, against 20 barriers for holes by photoemission on MoS₂ and WS₂ of one or more layers. A change of insulator was 1.31 eV off (root mean square), where 0.5 was allowed and predicting no change gives 1.28. The values were 1.0 eV off, and the worst, one each of TiO₂ and ZnO, 2.5 eV. Three changes of channel on silica were 0.95 eV off, against 0.57. Six conduction edges by internal photoemission were from 0.4 eV too low to 1.4 eV too high. These figures are from before hydrogen was tethered to the anions in the melt. The channel's gap, which the barrier for electrons subtracts, is unchecked, as are the density, the permittivity and the bonds.", "properties": {}}, "caveats": ["A stack has a gap if r²SCAN gives it over 0.3 eV at its one k-point. The others are averaged in, and the mean is unsound if they are the majority.", "By our own rule, a cell is partly crystallised if its cations' strongest Bragg peak is over half a perfect crystal's. Glassy ones have 0.15 to 0.4 of it, and some lie between.", "The hybrid's gaps of these glasses can miss those of real films by about 2 eV either way. Silica's is 9.9 eV against a measured 8.9 (Afanas'ev and Stesmans, 2000).", "The quick quench leaves defects in some films, such as molecules of water, or silicon with under four anions."], "caution": "Some of these results are doubtful; see the notes after them.", "percent_of_stacks_with_a_gap": 100.0, "channel_gap_ev": 1.763, "values": {"electron_barrier_ev": 0.127, "hole_barrier_ev": 2.866, "insulator_gap_ev": 4.756, "density_g_cm3": 3.843, "optical_permittivity": 4.634}, "standard_errors_of_sampling": {"electron_barrier_ev": 0.08, "hole_barrier_ev": 0.079, "insulator_gap_ev": 0.074, "density_g_cm3": 0.072, "optical_permittivity": 0.08}, "standard_deviation_between_stacks_ev": 0.256, "with_the_glass_edges_from": {"r2scan": {"electron_barrier_ev": -0.563, "hole_barrier_ev": 2.123}, "hse06": {"electron_barrier_ev": -0.028, "hole_barrier_ev": 2.785}, "dielectric_dependent_pbe0_at_rest": {"electron_barrier_ev": 0.203, "hole_barrier_ev": 3.011}}, "tests_of_the_structures": {"stacks": {"calculated": 16, "passed": 15, "polarised": 1}, "cells_of_the_glass": {"calculated": 6, "passed": 6}}, "estimate_for_four_sheets": {"how": "No such stack was calculated. Four free sheets' edges are placed by the potentials at their outermost sheet's atoms, in the monolayer's line-up. They are from a 6×6 k-mesh, which can widen the gap by about 0.1 eV.", "electron_barrier_ev": 0.243, "hole_barrier_ev": 2.923, "channel_gap_ev": 1.59}, "definitions": "The barrier for holes is the channel's valence edge less the insulator's, and that for electrons is the insulator's conduction edge less the channel's. By our own rule, the glass's valence edge passes over one filled level for every 20 anions, which in oxides usually puts it 0.2 to 0.7 eV under the highest, and with nitrogen can put it further. Its conduction edge passes over up to as many empty levels that are spread over fewer than ten atoms.", "notes_on_the_results": {"caveats": ["The barriers rest on the dipoles of the film's faces, which the potential and the assumed amount of hydrogen set, and the standard errors leave that out. The potential feels no long-range field, and nothing keeps a film unpolarised. So a stack's barriers are for the film's middle, between faces whose own can differ by up to 1 eV in the stacks that count. An insulator that is grown on a sheet may meet it quite differently, and its screening of the sheet's gap isn't included."]}, "run_times": ["r²SCAN and HSE06 on the channel in our DFT code, 2 runs (3 to 12 atoms): 24 to 45 s each on 16 vCPUs (AMD EPYC, Intel Xeon).", "melt and quench of the film with PET-MAD, 16 runs (128 atoms): 1,199 to 2,497 s each on 4 vCPUs (AMD EPYC, Intel Xeon).", "relaxation of the sheet on the film with PET-MAD and D3, 16 runs (164 atoms): 363 to 885 s each on 4 vCPUs (AMD EPYC, Intel Xeon).", "r²SCAN+rVV10 relaxation of the stack in our DFT code, 16 runs (164 atoms): 93 to 292 s each on 16 vCPUs (AMD EPYC, Intel Xeon).", "melt, quench and vibrations of the glass with PET-MAD, on its energy's gradient, 6 runs (116 atoms): 3,520 to 4,761 s each on 4 vCPUs (AMD EPYC).", "r²SCAN relaxation of the glass in our DFT code, 6 runs (116 atoms): 169 to 1,050 s each on 16 vCPUs (AMD EPYC, Intel Xeon).", "levels of the glass in our DFT code, once with HSE06 and twice with dielectric-dependent PBE0, 6 runs (116 atoms): 367 to 795 s each on 16 vCPUs (AMD EPYC, Intel Xeon)."]}